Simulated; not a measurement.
{"formula": "C10H8N2OS2", "space_group": "P-1", "property": "electric field gradients and quadrupole couplings", "method": {"name": "r²SCAN+rVV10", "program": "dft", "known_error": "In our tests on 74 crystals, 83 quadrupole couplings of various elements lay typically 10% from the measured ones, and within 25% four times in five, though small ones can be far off."}, "notes": ["The gradients are for atoms at rest. Vzz is the tensor's principal value of largest size. A coupling is the size of eQVzz/h, for the isotope's tabulated quadrupole moment Q (Stone, IAEA, INDC(NDS)-0833, 2021). A site's number counts its element's sites in the structure's order.", "Our tests had no ²H, and no ¹⁴N in a molecule. Where water or a CH₃, NH₃ or NH₄ group turns, a measured coupling is an average, and can be far smaller.", "The remaining notes are on the crystal's structure and ground state.", "In a crystal of molecules, the gap in r²SCAN+rVV10 was typically 35 to 45% narrower than by G₀W₀ in our tests."], "caution": "Some of these results are doubtful; see the notes after them.", "values": {"sites": {"C1": {"Vzz_1e21_V_per_m2": 4.14, "asymmetry": 0.18}, "C2": {"Vzz_1e21_V_per_m2": -1.05, "asymmetry": 0.92}, "C3": {"Vzz_1e21_V_per_m2": 3.36, "asymmetry": 0.11}, "C4": {"Vzz_1e21_V_per_m2": -2.0, "asymmetry": 0.6}, "C5": {"Vzz_1e21_V_per_m2": 2.23, "asymmetry": 0.65}, "C6": {"Vzz_1e21_V_per_m2": 2.98, "asymmetry": 0.07}, "C7": {"Vzz_1e21_V_per_m2": 3.66, "asymmetry": 0.2}, "C8": {"Vzz_1e21_V_per_m2": 3.44, "asymmetry": 0.13}, "C9": {"Vzz_1e21_V_per_m2": 2.76, "asymmetry": 0.1}, "C10": {"Vzz_1e21_V_per_m2": 3.27, "asymmetry": 0.03}, "H1": {"Vzz_1e21_V_per_m2": 2.88, "asymmetry": 0.04, "isotope": "2H", "quadrupole_coupling_size_MHz": 0.199, "highest_NQR_line_MHz": 0.151}, "H2": {"Vzz_1e21_V_per_m2": 2.83, "asymmetry": 0.07, "isotope": "2H", "quadrupole_coupling_size_MHz": 0.195, "highest_NQR_line_MHz": 0.15}, "H3": {"Vzz_1e21_V_per_m2": 2.83, "asymmetry": 0.05, "isotope": "2H", "quadrupole_coupling_size_MHz": 0.195, "highest_NQR_line_MHz": 0.149}, "H4": {"Vzz_1e21_V_per_m2": 2.75, "asymmetry": 0.03, "isotope": "2H", "quadrupole_coupling_size_MHz": 0.19, "highest_NQR_line_MHz": 0.144}, "H5": {"Vzz_1e21_V_per_m2": 2.72, "asymmetry": 0.06, "isotope": "2H", "quadrupole_coupling_size_MHz": 0.188, "highest_NQR_line_MHz": 0.144}, "H6": {"Vzz_1e21_V_per_m2": 2.83, "asymmetry": 0.07, "isotope": "2H", "quadrupole_coupling_size_MHz": 0.195, "highest_NQR_line_MHz": 0.15}, "H7": {"Vzz_1e21_V_per_m2": 2.75, "asymmetry": 0.04, "isotope": "2H", "quadrupole_coupling_size_MHz": 0.19, "highest_NQR_line_MHz": 0.145}, "H8": {"Vzz_1e21_V_per_m2": 2.9, "asymmetry": 0.05, "isotope": "2H", "quadrupole_coupling_size_MHz": 0.201, "highest_NQR_line_MHz": 0.153}, "O": {"Vzz_1e21_V_per_m2": -17.1, "asymmetry": 0.13, "isotope": "17O", "quadrupole_coupling_size_MHz": 10.6, "highest_NQR_line_MHz": 3.16}, "N1": {"Vzz_1e21_V_per_m2": -7.71, "asymmetry": 0.85, "Vzz_axis": "at 46° to its shortest bond (to N)", "isotope": "14N", "quadrupole_coupling_size_MHz": 3.81, "highest_NQR_line_MHz": 3.67}, "N2": {"Vzz_1e21_V_per_m2": -10.2, "asymmetry": 0.06, "Vzz_axis": "at 68° to its shortest bond (to N)", "isotope": "14N", "quadrupole_coupling_size_MHz": 5.02, "highest_NQR_line_MHz": 3.85}, "S1": {"Vzz_1e21_V_per_m2": 17.9, "asymmetry": 0.46, "isotope": "33S", "quadrupole_coupling_size_MHz": 30.0, "highest_NQR_line_MHz": 15.5}, "S2": {"Vzz_1e21_V_per_m2": -19.8, "asymmetry": 0.97, "isotope": "33S", "quadrupole_coupling_size_MHz": 33.1, "highest_NQR_line_MHz": 19.0}}}, "structure": {"cell": {"a": 7.273, "b": 7.203, "c": 9.667, "alpha": 107.87, "beta": 90.39, "gamma": 88.97}, "sites": [["C", "2i", 0.0016, 0.2147, 0.3976], ["C", "2i", 0.0089, 0.277, 0.5572], ["C", "2i", 0.128, 0.1695, 0.1536], ["C", "2i", 0.1403, 0.7512, 0.3592], ["C", "2i", 0.156, 0.2391, 0.3045], ["C", "2i", 0.2664, 0.1782, 0.058], ["C", "2i", 0.3257, 0.3203, 0.3572], ["C", "2i", 0.4352, 0.2583, 0.1122], ["C", "2i", 0.4621, 0.833, 0.2546], ["C", "2i", 0.4641, 0.3291, 0.2613], ["H", "2i", -0.0049, 0.1099, 0.1144], ["H", "2i", 0.2434, 0.1227, 0.9416], ["H", "2i", 0.35, 0.3742, 0.4728], ["H", "2i", 0.3815, 0.9101, 0.1933], ["H", "2i", 0.4071, 0.0946, 0.7144], ["H", "2i", 0.404, 0.6106, 0.6972], ["H", "2i", 0.4869, 0.6807, 0.1918], ["H", "2i", 0.4548, 0.7347, 0.9609], ["O", "2i", 0.1408, 0.8648, 0.6594], ["N", "2i", 0.1352, 0.4013, 0.7771], ["N", "2i", 0.1542, 0.3618, 0.6401], ["S", "2i", 0.0775, 0.6678, 0.182], ["S", "2i", 0.3477, 0.8489, 0.4225]], "relaxed_in": "r²SCAN+rVV10", "starting_structure": "a measured one from the Crystallography Open Database"}, "ground_state": {"method": "r²SCAN+rVV10", "program": "dft", "energy_above_hull_meV_per_atom": 285, "magnetic_order": "none"}, "notes_on_the_results": {"notes": ["By Löwdin's projections, N1's p orbital along the axis of Vzz holds 1.47 electrons, and the two across it 1.12 each on average; N2's p orbital along the axis of Vzz holds 1.54 electrons, and the two across it 1.08 each on average. These counts move charge from anions to cations, so they compare only between sites with like neighbours, and to about 0.03 electron. In our tests such counts followed large changes of a gradient, but not always those of about 10%.", "Where the asymmetry is near 1, Vzz's sign and axis say little.", "The remaining notes are on the crystal's structure and ground state.", "Its volume ends 7% smaller than in the measured structure from which it began. The calculation leaves out thermal and zero-point expansion."]}, "run_times": {"this_property": ["r²SCAN+rVV10 single point with electric field gradients (46 atoms, 90 k-points): 18 s on 16 vCPUs (AMD EPYC).", "r²SCAN+rVV10 single point (46 atoms, 90 k-points): 25 s on 16 vCPUs (AMD EPYC).", "Together these used 11 vCPU-minutes."]}}